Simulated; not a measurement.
{"material": "amorphous Si₉₄Zr₆ oxynitride with 93% N", "family": "silicate glasses and oxynitrides", "design": {"base": "Si", "second": "Zr", "second_percent": 6, "third": null, "third_percent": 0, "fourth": null, "fourth_percent": 0, "nitrogen": 93}, "nominal_atomic_percent": {"N": 53.68, "O": 4.04, "Si": 39.74, "Zr": 2.54}, "method": "One cell of this glass, which learned potentials quenched from the melt and DFT then relaxed. One cell's values scatter about the glass's. Springs kept the hot anions from pairing. So fast a quench leaves more disorder than a real glass has, and the composition may really crystallise or unmix. VASP then calculated the cells in r²SCAN+rVV10 at one k-point, without spin. A cell counts as relaxed if no force is over 0.15 eV/Å. A learned potential proposes how the ions follow a strain or a field, and directions in which it slides are pinned. That can leave one cell's modulus a fifth too high. The moduli are Voigt's averages, an upper bound. Neighbours are counted within 1.32 times the cation's usual distance to its three nearest anions, and their means are over the cations. The mean bond length averages each kind of bond's median. The formation energy is from the elements' crystals and molecules, whose runs had their own cutoff and k-meshes, with no correction. The electrons' responses are plain r²SCAN's. The spectrum is of independent electrons on a finer mesh, with the empty bands raised by HSE06's shift. Tauc's line is fitted where α is 30,000 to 200,000 per cm, and no gap is given where it ends well below the cells' lowest transitions. The index is at 633 nm, from ε∞ in a finite field, with that spectrum's dispersion.", "check_against_measurements": {"summary": "Against measurements on dense films and bulk glasses of oxides and oxynitrides, this method's mean error, and its root-mean-square error in a change, were: density 1% low and 5% (45 cases); Young's modulus 18% low and 21% (29 cases); index 1% high and 3% (34 cases); dielectric constant κ 3% low and 37% (76 cases); Tauc gap 13% low and 23% (31 cases, and 1 with no value). Over amorphous materials of all sorts, they were 1% high and 2% for 50 bond lengths, and 1% high and 13% for 53 coordination numbers. No formation energy or thermal conductivity was compared.", "properties": {"density": {"bar": "met", "least_change_taken_as_resolved": "12%"}, "Young's modulus": {"bar": "missed, with an error in a change of 21% (23% among films), against a bar of 11% and 64% for predicting no change", "least_change_taken_as_resolved": "26%"}, "refractive index": {"bar": "missed, with an error in a change of 4.1% among films, against a bar of 3.5% and 19% for predicting no change", "least_change_taken_as_resolved": "7%"}, "dielectric constant κ": {"bar": "missed, with an error in a change of 37% (45% among films), against a bar of 15% and 90% for predicting no change", "least_change_taken_as_resolved": "45%"}, "Tauc gap": {"bar": "missed, with an error in a change of 23%, against a bar of 9% and 39% for predicting no change", "least_change_taken_as_resolved": "26%"}, "mean bond length": {"bar": "missed, with an error in a change of 2.7% among films, against a bar of 2% and 22% for predicting no change", "least_change_taken_as_resolved": "4%"}, "mean coordination number": {"bar": "missed, with an error in a change of 13% (15% among films), against a bar of 10% and 69% for predicting no change", "least_change_taken_as_resolved": "17%"}}}, "atoms_in_the_cell": {"N": 52, "O": 4, "Si": 38, "Zr": 3}, "density_g_per_cm3": 3.304, "youngs_modulus_gpa": 254.119, "mean_coordination": 4.122, "mean_bond_length_angstrom": 1.785, "formation_energy_ev_per_atom": -1.261, "static_dielectric_constant": 9.216, "refractive_index": 2.089, "tauc_gap_ev": 3.633, "bulk_modulus_gpa": 181.407, "shear_modulus_gpa": 100.321, "electronic_dielectric_constant": 4.222, "hse06_gap_between_levels_at_gamma_ev": 3.903, "failures": [], "structure_from_the_learned_potential": {"cubic_cell_side_angstrom": 10.226, "positions_angstrom": {"N": [[2.596, 6.804, 9.564], [2.469, 4.229, 3.848], [6.756, 1.65, 4.359], [9.15, 4.522, 7.97], [0.977, 6.693, 4.851], [5.125, 5.685, 9.843], [4.442, 7.191, 4.712], [5.84, 8.045, 7.255], [0.014, 5.975, 0.075], [7.173, 4.566, 4.092], [2.42, 10.094, 1.11], [1.466, 7.609, 2.062], [10.196, 1.131, 0.424], [6.206, 0.489, 7.498], [2.544, 2.459, 1.659], [2.454, 1.563, 8.966], [6.419, 8.907, 10.003], [4.856, 2.514, 0.16], [3.427, 5.503, 7.087], [5.42, 5.927, 2.435], [4.399, 8.356, 2.069], [7.105, 2.958, 8.991], [7.005, 7.64, 3.806], [6.406, 5.316, 7.274], [4.888, 3.168, 2.894], [9.961, 0.902, 7.772], [4.823, 9.814, 5.349], [0.735, 6.394, 7.539], [5.146, 0.608, 1.986], [7.855, 9.999, 2.559], [6.891, 4.26, 1.292], [7.645, 6.701, 0.842], [9.313, 3.47, 5.23], [8.304, 7.144, 8.503], [2.943, 7.989, 6.889], [0.134, 8.761, 6.533], [9.808, 8.732, 3.685], [7.18, 2.899, 6.589], [0.086, 0.842, 5.119], [8.457, 6.66, 5.884], [4.685, 2.988, 7.696], [2.353, 0.329, 6.587], [9.262, 6.155, 3.156], [8.921, 9.365, 10.141], [2.312, 9.493, 3.916], [4.273, 9.658, 9.485], [1.279, 3.06, 6.665], [3.057, 1.852, 4.583], [2.57, 5.317, 1.303], [7.492, 1.747, 1.254], [1.377, 9.336, 8.898], [7.92, 9.722, 5.537]], "O": [[0.385, 3.8, 2.324], [4.638, 4.22, 5.324], [2.891, 4.137, 9.302], [0.639, 1.061, 2.843]], "Si": [[0.65, 10.023, 3.948], [5.679, 9.334, 8.486], [0.345, 7.242, 3.358], [10.137, 0.011, 9.288], [9.709, 6.061, 8.675], [3.54, 5.426, 10.094], [1.382, 1.219, 1.38], [3.841, 3.246, 4.26], [2.011, 4.038, 2.179], [4.547, 8.216, 6.075], [2.723, 8.85, 2.327], [6.573, 2.86, 0.328], [4.817, 4.565, 6.971], [3.232, 0.289, 5.078], [6.169, 5.873, 0.841], [8.117, 8.985, 3.906], [7.941, 6.19, 4.274], [1.484, 1.561, 7.457], [9.469, 10.217, 6.311], [6.405, 0.325, 5.692], [6.185, 2.142, 7.76], [4.248, 2.077, 1.694], [5.096, 9.416, 0.832], [8.651, 0.434, 1.091], [7.609, 3.101, 4.975], [7.506, 4.097, 7.791], [6.699, 1.037, 2.671], [6.031, 4.42, 2.824], [10.163, 7.114, 6.145], [3.701, 2.774, 9.099], [1.533, 6.55, 0.666], [7.184, 6.877, 7.194], [5.327, 7.392, 3.26], [7.872, 7.992, 9.998], [2.689, 10.166, 9.617], [1.692, 9.123, 7.195], [9.982, 3.693, 6.748], [2.455, 6.63, 7.894]], "Zr": [[0.87, 2.656, 4.394], [8.965, 5.081, 1.498], [2.875, 5.91, 5.106]]}}, "structure_relaxed_by_dft": {"cubic_cell_side_angstrom": 10.235, "positions_angstrom": {"N": [[2.6, 6.81, 9.573], [2.486, 4.242, 3.849], [6.753, 1.654, 4.375], [9.157, 4.535, 7.984], [0.983, 6.692, 4.846], [5.132, 5.665, 9.841], [4.432, 7.199, 4.709], [5.843, 8.053, 7.257], [0.008, 5.993, 0.079], [7.178, 4.574, 4.101], [2.43, 10.109, 1.114], [1.469, 7.621, 2.062], [10.208, 1.111, 0.439], [6.204, 0.487, 7.509], [2.557, 2.468, 1.655], [2.465, 1.561, 8.979], [6.416, 8.899, 10.01], [4.87, 2.504, 0.158], [3.435, 5.514, 7.098], [5.427, 5.929, 2.431], [4.401, 8.368, 2.074], [7.115, 2.962, 8.997], [7.01, 7.645, 3.801], [6.412, 5.326, 7.273], [4.894, 3.169, 2.898], [9.978, 0.892, 7.781], [4.819, 9.826, 5.358], [0.737, 6.408, 7.549], [5.155, 0.607, 1.989], [7.865, 10.018, 2.569], [6.904, 4.261, 1.291], [7.654, 6.691, 0.822], [9.321, 3.476, 5.242], [8.313, 7.157, 8.505], [2.945, 8.001, 6.894], [0.132, 8.77, 6.528], [9.818, 8.744, 3.68], [7.2, 2.904, 6.601], [0.066, 0.848, 5.113], [8.466, 6.672, 5.883], [4.689, 2.985, 7.704], [2.346, 0.332, 6.592], [9.272, 6.162, 3.151], [8.926, 9.368, 10.157], [2.316, 9.511, 3.917], [4.279, 9.67, 9.498], [1.273, 3.058, 6.685], [3.06, 1.864, 4.6], [2.563, 5.324, 1.301], [7.499, 1.748, 1.259], [1.38, 9.346, 8.903], [7.924, 9.733, 5.542]], "O": [[0.389, 3.804, 2.331], [4.639, 4.226, 5.338], [2.899, 4.136, 9.312], [0.658, 1.074, 2.85]], "Si": [[0.65, 10.036, 3.951], [5.677, 9.338, 8.495], [0.346, 7.253, 3.36], [10.149, 10.233, 9.298], [9.717, 6.073, 8.681], [3.541, 5.433, 10.104], [1.392, 1.23, 1.382], [3.851, 3.251, 4.266], [2.022, 4.04, 2.183], [4.547, 8.221, 6.076], [2.723, 8.861, 2.33], [6.585, 2.861, 0.325], [4.818, 4.57, 6.992], [3.229, 0.296, 5.084], [6.173, 5.866, 0.834], [8.127, 8.993, 3.91], [7.951, 6.195, 4.274], [1.494, 1.567, 7.473], [9.477, 10.226, 6.312], [6.405, 0.323, 5.699], [6.193, 2.145, 7.767], [4.259, 2.074, 1.697], [5.099, 9.426, 0.836], [8.656, 0.433, 1.1], [7.617, 3.108, 4.983], [7.512, 4.11, 7.801], [6.7, 1.042, 2.68], [6.04, 4.422, 2.827], [10.177, 7.121, 6.143], [3.713, 2.772, 9.109], [1.535, 6.563, 0.666], [7.194, 6.887, 7.195], [5.329, 7.393, 3.259], [7.877, 7.997, 10.003], [2.693, 10.174, 9.626], [1.687, 9.133, 7.196], [9.977, 3.669, 6.776], [2.457, 6.644, 7.903]], "Zr": [[0.862, 2.66, 4.404], [8.981, 5.094, 1.5], [2.874, 5.906, 5.12]]}}, "run_times": ["melt and quench on the learned potential PET-MAD-S 1.6 (with VASP's single points, to correct its pressure), 6 runs (97 to 104 atoms): 5,161 to 7,107 s each on 4 vCPUs (AMD EPYC).", "r²SCAN+rVV10 relaxation in VASP, 6 runs (97 to 104 atoms): 237 to 510 s each on 16 vCPUs (AMD EPYC).", "r²SCAN response to a field in VASP, 4 runs (97 to 104 atoms): 763 to 1,307 s each on 16 vCPUs (AMD EPYC).", "r²SCAN+rVV10 force constants in VASP, 4 runs (97 to 104 atoms): 330 to 539 s each on 16 vCPUs (AMD EPYC, Intel Xeon).", "r²SCAN+rVV10 elastic constants in VASP, 6 runs (97 to 104 atoms): 419 to 921 s each on 16 vCPUs (AMD EPYC, Intel Xeon).", "HSE06 levels in VASP, 4 runs (97 to 104 atoms): 95 to 132 s each on 16 vCPUs (AMD EPYC).", "r²SCAN optical spectrum in VASP, 4 runs (97 to 104 atoms): 256 to 521 s each on 16 vCPUs (AMD EPYC, Intel Xeon)."]}